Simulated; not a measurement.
{"formula": "NiCuZn2", "space_group": "Cmmm", "property": "orbital make-up of the electronic states", "method": {"name": "r²SCAN, with Löwdin's projections of the states", "program": "our DFT code", "known_error": "In our tests on 61 crystals, our DFT code and VASP agreed within 0.05 eV on a centre and 1 point on a share nine times in ten, but another choice of orbitals often changes a share by 10 to 60% of itself, and typically moves a centre by 0.1 eV, or by 0.3 for an early metal's d and 0.7 for a metal's p."}, "notes": ["Our DFT code projects the states on free atoms' orbitals, made orthogonal by Löwdin's method, and our own script averages over energy, so counts and shares are approximate.", "A shell's centre is the mean energy of the middle 80% of its filled states, over all its element's atoms, and its marks are the means around their 10% and 90% points. Its count includes its share of the bonds, so a formally empty shell has one too.", "In our tests against measurement (in arXiv:1505.05245 and arXiv:2007.11150), r²SCAN put the d states of Zn and Cd 1.6 to 3.2 eV too high.", "Energies are from the Fermi level, and states are counted down to −12 eV, or −17 for Zn 3d. A shell may have gaps between its marks, so its centre is a mean and needn't be a level. Weight in a distant band can pull a mark far out, and the centre too.", "Densities of states are of both spins, and are converged to about 5%, except beside narrow peaks and in dips. Those at the Fermi level are averaged over about 0.1 eV, so beside a steep edge they take in its tail."], "caution": "Some of these results are doubtful; see the notes after them.", "values": {"filled_shells": {"Ni 3d": {"electrons_per_atom": 9.1, "centre_eV": -1.77, "lower_mark_eV": -3.2, "upper_mark_eV": -0.9}, "Cu 3d": {"electrons_per_atom": 9.8, "centre_eV": -3.52, "lower_mark_eV": -4.7, "upper_mark_eV": -2.4}, "Zn 3d": {"electrons_per_atom": 10.0, "centre_eV": -7.65, "lower_mark_eV": -8.1, "upper_mark_eV": -7.0}}, "states_at_the_fermi_level_per_eV_per_atom": 0.42, "mean_states_per_eV_per_atom_in_ranges_from_the_fermi_level": {"−1.5 to 0 eV": 0.72, "−0.3 to 0 eV": 0.44, "0 to 0.3 eV": 0.37, "0 to 1.5 eV": 0.28}, "shares_at_the_fermi_level_percent": {"Ni 3d": 46, "Cu 3d": 5, "Zn 3d": 1, "the rest": 48}, "states_at_the_fermi_level_per_eV_per_atom_of_its_element": {"Ni 3d": 0.76, "Cu 3d": 0.087, "Zn 3d": 0.009}}, "structure": {"cell": {"a": 5.411, "b": 6.558, "c": 2.704}, "sites": [["Ni", "2a", 0, 0, 0], ["Cu", "2b", 0.5, 0, 0], ["Zn", "4f", 0.25, 0.25, 0.5]], "relaxed_in": "r²SCAN", "starting_structure": "a calculated one from the Alexandria database"}, "ground_state": {"method": "r²SCAN", "program": "our DFT code", "energy_above_hull_meV_per_atom": 12, "magnetic_order": "none"}, "notes_on_the_results": {"notes": ["Within 1.5 eV of the Fermi level the density of states, per eV and atom and averaged over about 0.1 eV, is highest (1.53) at the lower end of that range. Within 1.5 eV of the Fermi level it is lowest (0.21) at the upper end of that range.", "The rest of the states lies in shells that aren't named, such as most elements' outer s, or in no orbital, as between the atoms. At the Fermi level it is so large that the named shells are a poor description. Most metals' empty p shells aren't projected on, so their neighbours' counts and shares take in part of that weight."]}, "run_times": {"this_property": ["Our DFT code, r²SCAN single point with density of states (4 atoms, 1,053 k-points, 6,144-point k-mesh for the density of states): 55 s on 4 vCPUs (Intel Xeon)."]}}